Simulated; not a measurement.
{"formula": "Cs2NaUOF5", "space_group": "I4mm", "property": "electric field gradients and quadrupole couplings", "method": {"name": "r²SCAN+U (U = 1 eV on uranium)", "program": "dft", "known_error": "In our tests on 74 crystals, none a known magnet or with a U, 83 quadrupole couplings lay typically 10% from the measured ones, but small ones can be far off, and in four salts with nearly degenerate d orbitals Fe's Mössbauer splittings were mostly 1.6 to 3 times too large."}, "notes": ["The gradients are for atoms at rest. Vzz is the tensor's principal value of largest size. A coupling is the size of eQVzz/h, for the isotope's tabulated quadrupole moment Q (Stone, IAEA, INDC(NDS)-0833, 2021). A site's number counts its element's sites in the structure's order.", "Spin–orbit coupling is left out, which can move the gradients at and beside U. In our tests it moved some heavy elements' by next to nothing, and Bi's in Bi₂Se₃ by over half.", "The remaining notes are on the crystal's structure and ground state.", "The ground state's moments on uranium are the spins alone, without the orbital moments that spin–orbit coupling brings. The real moments on uranium, and their order, may be quite different, or they may vanish.", "In our tests on UO₂, CeO₂ and CeF₃, the gap in r²SCAN+U was about 1 to 3 eV too narrow (against the measured gaps in Chen and Kaltsoyannis, J. Phys. Chem. C 126, 11426, 2022; Lukens et al., Chemical Science, 2023; and Itoh et al., Journal of Luminescence, 2009).", "With spin–orbit coupling a gap in r²SCAN+U is usually too narrow, so it needn't be nearer the real one than the gap without.", "r²SCAN+U can choose the wrong magnetic order, or give one to a crystal that really has none."], "caution": "Some of these results are doubtful; see the notes after them.", "values": {"sites": {"Cs": {"Vzz_1e21_V_per_m2": -4.49, "asymmetry": 0.18, "isotope": "133Cs", "quadrupole_coupling_size_MHz": 0.372, "highest_NQR_line_MHz": 0.079}, "Na": {"Vzz_1e21_V_per_m2": -0.042, "asymmetry": 0.62, "Vzz_axis": "at 70° to its shortest bond (to F)", "isotope": "23Na", "quadrupole_coupling_size_MHz": 0.106, "highest_NQR_line_MHz": 0.056}, "U": {"Vzz_1e21_V_per_m2": null}, "O": {"Vzz_1e21_V_per_m2": -2.02, "asymmetry": 0.05, "isotope": "17O", "quadrupole_coupling_size_MHz": 1.25, "highest_NQR_line_MHz": 0.375}, "F1": {"Vzz_1e21_V_per_m2": 1.75, "asymmetry": 0.02}, "F2": {"Vzz_1e21_V_per_m2": -1.75, "asymmetry": 0.9}}}, "structure": {"cell": {"a": 6.534, "c": 9.05}, "sites": [["Cs", "4b", 0, 0.5, 0], ["Na", "2a", 0, 0, 0.2371], ["U", "2a", 0, 0, 0.7597], ["O", "2a", 0, 0, 0.9755], ["F", "2a", 0, 0, 0.5102], ["F", "8c", 0.2481, 0.2481, 0.7476]], "relaxed_in": "r²SCAN+U (U = 1 eV on uranium)", "starting_structure": "a calculated one from the Alexandria database"}, "ground_state": {"method": "r²SCAN+U", "program": "dft", "energy_above_hull_meV_per_atom": 43, "magnetic_order": "ferromagnetic", "kind_of_order_is_decided_in_this_method": false}, "notes_on_the_results": {"notes": ["In 10²¹ V/m², Vzz comes out as +3.32 (asymmetry 0.83) at U. That isn't given as a value, since the f shell may be partly filled, and this calculation can't be relied on for which of its orbitals are filled.", "The gradients are those of the magnetic state, whose order, uneven filling of the orbitals or slight distortion can give a site a gradient or an asymmetry that the structure's symmetry forbids. Where it makes a site's atoms differ, the largest is given. Vzz runs from −1.75 to +1.69 at F2. An NQR line leaves out the hyperfine field of that order, which would split it.", "Where the asymmetry is near 1, Vzz's sign and axis say little.", "The remaining notes are on the crystal's structure and ground state.", "The magnetic order is undecided, since the lowest states are too close to rank with confidence.", "An order of the f orbitals strains the crystal by up to 0.4% and shifts atoms by up to 0.03 Å, which is averaged out in the structure that is given.", "The electrons with a U may settle in several states, and this is the lowest that a search found in this cell."]}, "run_times": {"this_property": ["r²SCAN+U single point with electric field gradients (10 atoms, 192 k-points, spin-polarised): 39 s on 16 vCPUs (Intel Xeon)."]}}